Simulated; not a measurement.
{"formula": "MoCoNi3", "space_group": "Cm", "property": "plasma frequency and Fermi velocity", "method": {"name": "r²SCAN", "program": "The DFT code and BoltzTraP2 26.3.1", "known_error": "In our tests on 28 metals, its plasma frequencies missed the measured ones by 13% in the median and were mostly too high, most of all in the magnets Fe and FeSn, at 1.7 and 2.6 times the measured."}, "notes": ["BoltzTraP2 interpolated the bands from 922 irreducible k-points. The sums over the Fermi surface are at 300 K, without spin–orbit coupling. The plasma frequency is Drude's, unscreened. All electrons are taken to have one mean free path λ, which isn't calculated. Correlations that make electrons heavier are left out.", "These are the figures of the magnetic order that is given, and can change much with that order.", "The remaining notes are on the crystal's structure and ground state.", "r²SCAN puts the magnetic metals Cr, Fe and Co too low in energy beside many of their compounds, so one that has been made can seem unstable, most of all where that element is among its competing phases.", "r²SCAN can give a metal moments that are too large, or that the real one lacks, and can choose the wrong order."], "caution": "The crystal's structure or ground state is in some doubt; see the notes after the results.", "values": {"plasma_frequency_eV": 3.04, "rms_fermi_velocity_1e5_m_per_s": 2.25, "resistivity_times_mean_free_path_1e-16_ohm_m2": 13.4, "lowest_plasma_frequency_eV": 2.74, "highest_plasma_frequency_eV": 3.36, "resistivity_times_mean_free_path_along_best_axis_1e-16_ohm_m2": 11.1, "resistivity_times_mean_free_path_along_worst_axis_1e-16_ohm_m2": 16.4, "spin_polarisation_of_current_percent": 0}, "structure": {"cell": {"a": 7.953, "b": 3.58, "c": 5.604, "beta": 134.12}, "sites": [["Mo", "2a", 0, 0, 0], ["Co", "2a", 0.4076, 0, 0.2137], ["Ni", "2a", 0.2031, 0, 0.6047], ["Ni", "2a", 0.6026, 0, 0.7986], ["Ni", "2a", 0.8006, 0, 0.4001]], "relaxed_in": "r²SCAN", "starting_structure": "a calculated one from the Alexandria database"}, "ground_state": {"method": "r²SCAN", "program": "dft", "energy_above_hull_meV_per_atom": 66, "magnetic_order": "ferromagnetic", "kind_of_order_is_decided_in_this_method": false}, "notes_on_the_results": {"notes": ["The plasma frequency is 3.36 eV along b, 2.97 at 5° from the normal to the bc plane and 2.74 at 5° from c, with a root mean square of 3.04.", "The resistivity times λ is 11.1 × 10⁻¹⁶ Ω m² along b, 13.8 at 17° from the normal to the bc plane and 16.4 at 17° from c, with a harmonic mean of 13.4.", "The mean plasma frequency is 2.14 eV for the majority spin and 2.15 eV for the minority spin, which add in squares. In these sums the two spins have 0.17 and 0.63 states per eV and atom, with root-mean-square velocities of 3.45 and 1.80 × 10⁵ m/s. With one relaxation time, the current's spin polarisation is 0%.", "The remaining notes are on the crystal's structure and ground state.", "The magnetic order is undecided, since the lowest states are too close to rank with confidence."]}, "run_times": {"this_property": ["r²SCAN single point with band energies, 4 runs (5 atoms, 2,048 k-points, spin-polarised): from 32 s (bands at 320 k-points) to 43 s (bands at 461 k-points) on 16 vCPUs (AMD EPYC), summing to 2.5 min.", "BoltzTraP2, band interpolation and Boltzmann transport, 2 runs (5 atoms, 10 bands): 7 s (352 irreducible k-points) and 9 s (922 irreducible k-points) on 4 vCPUs (AMD EPYC).", "Together these used 41 vCPU-minutes."]}}